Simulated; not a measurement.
{"formula": "Bi2Se2S", "space_group": "R3m", "property": "point defect", "of": {"defect": "S vacancy"}, "method": {"name": "DD-RSH-CAM supercell at one k-point, with the atoms held where r²SCAN+rVV10 left them after a search in PBEsol, and corrected for its size", "program": "VASP 6.6.1, with our DFT code for the band gap and the permittivities, our DFT code for the step to the valence-band top, and pydefect 0.10.1 for the correction", "known_error": "Seven anion vacancies' levels were 0.2 eV from measured ones on average. Any check of this hybrid's levels against measurement, here or in the notes, used r²SCAN's step from the supercell's highest filled level to the valence-band top. None was repeated with the hybrid's own step, which is used here. That step is calculated in our DFT code, and is taken to be the same in VASP."}, "notes": ["Charges from +2 to 0 were calculated, in a supercell of 50 atoms whose images lie 10.9 Å apart. There, at one mean-value k-point, away from Γ, VASP relaxed seven defect structures with PBEsol, and then, with r²SCAN+rVV10, the best at each charge that the defect held. A relaxation stops, often at its first step in the second functional, once it is predicted to gain under 4 meV more in the first or 8 meV in the second, and that gain is counted. One that runs out of steps may have up to 50 meV left. The size correction (after Kumagai and Oba) uses a static permittivity of 13 to 83 by axis.", "The remaining notes are on the crystal's structure and ground state.", "The ground state's two gaps alone don't show whether spin–orbit coupling has inverted the bands.", "Without spin–orbit coupling, the gap in r²SCAN+rVV10 of a compound of Pb, Bi or Po can be far wider than the real one, as it is in PbTe and Bi₂Te₃.", "With spin–orbit coupling a gap in r²SCAN+rVV10 is usually too narrow, unless the bands are inverted, so it needn't be nearer the real one than the gap without."], "caution": "Some of these results are doubtful; see the notes after them.", "structure": {"cell": {"a": 4.104, "c": 28.899}, "sites": [["Bi", "3a", 0, 0, 0], ["Bi", "3a", 0, 0, 0.1981], ["Se", "3a", 0, 0, 0.3876], ["Se", "3a", 0, 0, 0.5985], ["S", "3a", 0, 0, 0.8168]], "relaxed_in": "r²SCAN+rVV10", "starting_structure": "a calculated one from the Open Quantum Materials Database"}, "values": {"host_band_gap_eV": 1.03, "stable_charges": [2, 0], "further_charges_may_be_stable": true, "transition_levels": [{"charges": "+2/0", "above_valence_band_eV": 0.98, "below_conduction_band_eV": 0.05}]}, "ground_state": {"method": "r²SCAN+rVV10", "program": "our DFT code", "energy_above_hull_meV_per_atom": 23, "magnetic_order": "none"}, "notes_on_the_results": {"notes": ["VASP then ran DD-RSH-CAM on three of the defect's structures and on the perfect cell, with the atoms held. Those are the states that were stable in r²SCAN or might become so, and the hybrid hasn't tested any other charge. The valence-band top is the perfect cell's highest level, moved by DD-RSH-CAM's own step from its k-point to the true top, and the gap of 1.0 eV is DD-RSH-CAM's by our DFT code. These values leave out spin–orbit coupling, which narrows the ground state's gap by 0.65 eV. The step from the perfect cell's highest filled level to the valence-band top is 0.25 eV, by two DD-RSH-CAM runs in our DFT code on r²SCAN+rVV10's structures: the perfect supercell at its one k-point, and the crystal's own cell on a k-mesh. Having only one k-point shifts that level, usually downwards through the exact exchange, and counting the step from it cancels that error. DD-RSH-CAM's share of exact exchange falls from 100% at short range to 7% at long range, which is the inverse of the crystal's electronic permittivity, and is half way between at 0.4 Å.", "As the Fermi level rises through the gap, the defect's charge goes from +2 to 0. (+2/0) lies 0.98 eV above the valence-band top and 0.05 eV below the conduction-band bottom. It takes more than one electron at once, but there the charge +1 lies 0.05 eV higher by a hydrogen-like estimate, so near that a negative U isn't shown. No negative state was found to be stable in the gap.", "Counting from the valence-band top, the study from r²SCAN+rVV10's energies, in HSE06's gap of 1.1 eV, has (+2/0) at 0.89 eV. That puts (+2/0) 0.22 eV below HSE06's conduction-band bottom.", "At a charge of +2, its 3 nearest Bi (at first 2.75 Å away) move about 0.15 Å outwards. At a charge of 0, its 3 nearest Bi (at first 2.75 Å away) move about 0.1 Å inwards.", "No run was made at a negative charge, since the search stops where PBEsol shows no level of the defect's own for more electrons, so such a state isn't ruled out.", "The remaining notes are on the crystal's structure and ground state.", "The crystal lies 23 meV per atom above another structure of this formula, one built by analogy with a form of Bi₂Te₂S, in space group R-3m."]}, "run_times": {"this_property": ["Our DFT code, r²SCAN DFPT permittivity and Born charges with their ground state (5 atoms, 200 k-points, 675-point k-mesh for the density and further k-points of its own for the field's response): 57 s on 16 vCPUs (AMD EPYC).", "Our DFT code, RPA@r²SCAN dielectric matrix at one q-point with its ground state (5 atoms, 4 k-points, 1,261 empty bands, 150 eV screening cutoff): 10 s on 16 vCPUs (AMD EPYC).", "Our DFT code, DD-RSH-CAM single point (5 atoms, 121 k-points): 48 s on 16 vCPUs (AMD EPYC).", "Our DFT code, DD-RSH-CAM's screened stand-in single point with band energies (5 atoms, 121 k-points, bands at 5 k-points): 93 s on 16 vCPUs (AMD EPYC).", "Our DFT code, r²SCAN single point, 2 runs (5 atoms): 7 s (100 k-points) and 9 s (338 k-points) on 4 vCPUs (AMD EPYC).", "Our DFT code, r²SCAN single point with band energies, 2 runs (5 atoms, 200 k-points): 10 s (bands at 7 k-points) and 19 s (bands at 104 k-points) on 4 vCPUs (AMD EPYC).", "Our DFT code, HSE06 single point with band energies (5 atoms, 121 k-points, bands at 5 k-points): 90 s on 16 vCPUs (AMD EPYC).", "Our DFT code, r²SCAN single point with band energies (5 atoms, 144 k-points, bands at 4 k-points): 7 s on 4 vCPUs (AMD EPYC).", "Our DFT code, r²SCAN DFPT Γ-point phonons, permittivity and Born charges with their ground state (5 atoms, 200 k-points, 675-point k-mesh for the density and further k-points of its own for the field's response): 69 s on 16 vCPUs (AMD EPYC).", "pydefect, finite-size charge corrections, 8 runs: 2 to 4 s each on 4 vCPUs (AMD EPYC), summing to 26 s.", "Our DFT code, DD-RSH-CAM single point of the perfect supercell for the step to the valence-band top (50 atoms, 1 k-point): 33 s on 16 vCPUs (Intel Xeon).", "Our DFT code, DD-RSH-CAM single point with band edges for the step to the valence-band top (5 atoms, 147 k-points): 38 s on 16 vCPUs (Intel Xeon).", "Its runs, timed or not, include those on the perfect crystal, and the semilocal search for the defect's structures."]}}